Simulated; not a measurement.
{"formula": "AsSe2", "space_group": "C2/m", "property": "point defect", "of": {"defect": "Se vacancy", "site": ["Se", "4i", 0.4726, 0, 0.1706]}, "method": {"name": "HSE06 supercell at one k-point, with the atoms held where r²SCAN+rVV10 left them after a search in PBEsol, and corrected for its size", "program": "VASP 6.6.1, with our DFT code for the band gap and the permittivities, and pydefect 0.10.1 for the correction", "known_error": "Seven anion vacancies' levels were 0.5 eV from measured ones on average."}, "caution": "Some of these results are doubtful; see the notes after them.", "values": {"host_band_gap_eV": 1.1, "stable_charges": null, "transition_levels": [{"charges": "0/-2", "above_valence_band_eV": null, "below_conduction_band_eV": null}]}, "structure": {"cell": {"a": 14.973, "b": 3.851, "c": 5.711, "beta": 111.29}, "sites": [["As", "4i", 0.1567, 0, 0.0564], ["Se", "4i", 0.2096, 0, 0.7109], ["Se", "4i", 0.4726, 0, 0.1706]], "relaxed_in": "r²SCAN+rVV10", "starting_structure": "a calculated one from the Alexandria database"}, "ground_state": {"method": "r²SCAN+rVV10", "program": "our DFT code", "energy_above_hull_meV_per_atom": 41, "magnetic_order": "none"}, "notes_on_the_results": {"notes": ["By its imaginary polar vibration the perfect crystal would distort at 0 K, and these numbers are for the undistorted form.", "Charges from +2 to −2 were calculated, in a supercell of 48 atoms whose images lie 9.6 Å apart. There, at one mean-value k-point, away from Γ, VASP relaxed 16 defect structures with PBEsol, and then, with r²SCAN+rVV10, the best at each charge that the defect held. A relaxation stops, often at its first step in the second functional, once it is predicted to gain under 4 meV more in the first or 8 meV in the second, and that gain is counted. One that runs out of steps may have up to 50 meV left. The size correction (after Kumagai and Oba) uses a static permittivity taken as 8 to over 200 by axis. In our DFT code's perturbation theory with r²SCAN a polar vibration is imaginary, at 80i cm⁻¹, so the crystal has no static permittivity of its own, and that vibration is taken as real and very soft. Of two sites it is on the one that is lowest at a charge of 0, by 0.69 eV in PBEsol. Its other charges were started only there, and on another site its levels may differ.", "VASP then ran HSE06 on two of the defect's structures and on the perfect cell, with the atoms held. Those are the states that were stable in r²SCAN or might become so, and the hybrid hasn't tested any other charge. The valence-band top is the perfect cell's highest level, moved by r²SCAN's step from its k-point to the true top, and the gap of 1.1 eV is HSE06's by our DFT code.", "As the Fermi level rises through the gap, the defect's charge seems to go from 0 to −2. (0/−2) isn't settled: at a charge of −1, its hole might trap itself in so polar a crystal, and no distortion that would trap it was calculated. Whatever that state's energy, the charges 0 and −2 cross 0.37 eV above the valence-band top and 0.73 eV below the conduction-band bottom. The charge of 0 may not be stable at all, since the state at a charge of −1 may lie lower. No positive state was found to be stable in the gap.", "Counting from the valence-band top, the study from r²SCAN+rVV10's energies, in the same gap, has (0/−2) unsettled at 0.39 eV.", "At a charge of 0, its nearest Se (at first 2.37 Å away) moves about 0.15 Å inwards, and its 2 nearest As (at first 2.70 Å away) move about 0.1 Å outwards. At a charge of −2, one As atom nearby moves 2.2 Å, into the empty site, and then has 2 Se at 2.41 to 2.45 Å and 1 As at 2.49 Å, and 5 atoms have between them formed 2 As–Se bonds of 2.41 to 2.62 Å and 1 As–As bond of 2.49 Å.", "At a charge of 0 and −2 at least one starting structure didn't settle, or rearranged the whole cell, and is left out.", "At a charge of −2 it has in effect become As on Se's site beside a vacancy of As. No barrier to that change was calculated, so a plain vacancy may persist, with other levels. Only the nearest neighbours are listed, so longer bonds may be left out.", "The remaining notes are on the crystal's structure and ground state.", "Another structure of this formula, one from Alexandria in space group C2, lies 26 meV per atom below the crystal.", "At its size, the gap in r²SCAN+rVV10 is typically 20 to 40% too narrow, by our tests, and can be under half the real one."]}, "run_times": {"this_property": ["Our DFT code, r²SCAN single point, 2 runs (6 atoms): 6 s (64 k-points) and 12 s (240 k-points) on 4 vCPUs (AMD EPYC).", "Our DFT code, r²SCAN single point with band energies (6 atoms, 196 k-points, bands at 216 k-points): 9 s on 16 vCPUs (AMD EPYC).", "Our DFT code, r²SCAN single point with band energies, 2 runs (6 atoms, 196 k-points): 9 s (bands at 17 k-points) and 11 s (bands at 65 k-points) on 4 vCPUs (AMD EPYC).", "Our DFT code, HSE06 single point with band energies (6 atoms, 135 k-points, bands at 9 k-points): 2.1 min on 16 vCPUs (AMD EPYC).", "Our DFT code, r²SCAN single point with band energies (6 atoms, 135 k-points, bands at 4 k-points): 8 s on 4 vCPUs (AMD EPYC).", "Our DFT code, r²SCAN DFPT Γ-point phonons, permittivity and Born charges with their ground state (6 atoms, 196 k-points, 1,176-point k-mesh for the density and further k-points of its own for the field's response): 69 s on 16 vCPUs (AMD EPYC).", "pydefect, finite-size charge corrections, 14 runs: 2 to 5 s each on 4 vCPUs (AMD EPYC), summing to 50 s.", "Its runs, timed or not, include those on the perfect crystal, and the semilocal search for the defect's structures."]}}